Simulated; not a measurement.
{"formula": "LiH2PO4", "space_group": "Pna2_1", "property": "Seebeck coefficient against doping and temperature", "of": {"carriers": "electrons"}, "method": {"name": "Boltzmann equation at a constant relaxation time, on HSE06's bands with spin–orbit coupling, as our own script fitted them to its levels and r²SCAN's", "program": "The DFT code and BoltzTraP2 26.3.1", "known_error": "In our only tests with gaps over 1 eV in r²SCAN, on three oxides and TiCoSb, whose gaps reach 2.2 eV, it fell short of all 14 measured coefficients, typically by a third."}, "notes": ["BoltzTraP2 interpolated the bands from 106 k-points that symmetry leaves distinct, and misses further points near the edges by about 1 meV.", "Each mass is that of one parabolic band with as many electrons and the same conductivity or Seebeck coefficient.", "The values without an axis are for grains of all orientations side by side.", "While one sign of carrier conducts, the coefficient depends on how the relaxation time changes with energy, and not on its length. The second set of values has scattering in proportion to the density of states, which in doped crystals missed measurements by more, nearly always falling short, and sometimes had the wrong sign.", "The highest power factor is sought among the dopings of 10¹⁷ to 10²¹ per cm³ that give the coefficient the carriers' own sign, and leave the Fermi level within 0.5 eV of the gap.", "Doping only moves the Fermi level in the static crystal's bands, which is crude at 10²¹ per cm³. Phonon drag and polarons are left out, and whether the crystal can be so doped or so heated isn't calculated.", "The remaining notes are on the crystal's structure and ground state.", "The gap in r²SCAN is typically 20 to 30% too narrow, by our tests."], "caution": "Some of these results are doubtful; see the notes after them.", "structure": {"cell": {"a": 6.249, "b": 7.606, "c": 6.862}, "sites": [["Li", "4a", 0.0128, 0.2299, 0], ["H", "4a", -0.0217, 0.1055, 0.5627], ["H", "4a", 0.0452, 0.6415, 0.8859], ["P", "4a", 0.2022, 0.571, 0.1732], ["O", "4a", 0.0667, 0.4087, 0.1936], ["O", "4a", 0.0695, 0.004, 0.5994], ["O", "4a", 0.1154, 0.6951, 0.0057], ["O", "4a", 0.2293, 0.6854, 0.3495]], "relaxed_in": "r²SCAN", "starting_structure": "a measured one from the Crystallography Open Database"}, "values": {"net_doping_per_cm3": [1e+18, 1e+19, 1e+20, 1e+21], "seebeck_coefficient_microvolt_per_K": {"300 K": [-417, -226, -75, null], "600 K": [-507, -311, -134, null], "900 K": [-560, -363, -177, null]}, "seebeck_coefficient_with_scattering_by_density_of_states_microvolt_per_K": {"300 K": [-369, -182, -51, null], "600 K": [-460, -266, -98, null], "900 K": [-512, -316, -136, null]}, "seebeck_coefficient_by_axis_microvolt_per_K": {"a": {"300 K": [-418, -226, -75, null], "600 K": [-508, -312, -134, null], "900 K": [-560, -363, -177, null]}, "b": {"300 K": [-417, -226, -75, null], "600 K": [-507, -311, -133, null], "900 K": [-560, -363, -177, null]}, "c": {"300 K": [-417, -226, -75, null], "600 K": [-507, -311, -134, null], "900 K": [-561, -364, -178, null]}}, "conductivity_over_relaxation_time_1e18_per_ohm_m_s": {"300 K": [0.05, 0.5, 4.9, null], "600 K": [0.049, 0.49, 4.8, null], "900 K": [0.049, 0.48, 4.8, null]}, "conductivity_over_relaxation_time_by_axis_1e18_per_ohm_m_s": {"a": {"300 K": [0.052, 0.52, 5.0, null], "600 K": [0.051, 0.51, 5.0, null], "900 K": [0.05, 0.5, 4.9, null]}, "b": {"300 K": [0.051, 0.51, 5.0, null], "600 K": [0.05, 0.5, 4.9, null], "900 K": [0.049, 0.49, 4.8, null]}, "c": {"300 K": [0.048, 0.48, 4.7, null], "600 K": [0.047, 0.47, 4.6, null], "900 K": [0.047, 0.47, 4.6, null]}}, "fermi_level_above_the_conduction_band_bottom_eV": {"300 K": [-0.06, 0.01, 0.14, null], "600 K": [-0.17, -0.05, 0.12, null], "900 K": [-0.31, -0.13, 0.09, null]}, "conductivity_mass_in_electron_masses": {"300 K": [0.56, 0.56, 0.57, null], "600 K": [0.57, 0.57, 0.58, null], "900 K": [0.58, 0.58, 0.59, null]}, "seebeck_mass_in_electron_masses": {"300 K": [0.55, 0.55, 0.56, null], "600 K": [0.56, 0.56, 0.56, null], "900 K": [0.56, 0.56, 0.56, null]}, "highest_power_factor_over_relaxation_time_1e10_W_per_m_K2_s": {"300 K": 3.1, "600 K": 8.7, "900 K": 16}, "doping_at_that_power_factor_per_cm3": {"300 K": 4e+19, "600 K": 1e+20, "900 K": 2e+20}, "seebeck_coefficient_at_that_power_factor_microvolt_per_K": {"300 K": -130, "600 K": -131, "900 K": -132}, "gap_of_these_bands_eV": 7.55}, "ground_state": {"method": "r²SCAN", "program": "dft", "energy_above_hull_meV_per_atom": 0, "magnetic_order": "none"}, "notes_on_the_results": {"notes": ["The bands are r²SCAN's, corrected by a fit to HSE06's own levels at 38 k-points. Near the edges the fit misses a point that is left out of it by about 1 meV, on average.", "The bands have a gap of 7.55 eV, against a gap of 6.35 eV in r²SCAN with spin–orbit coupling.", "Within 0.3 eV of their bottom, the conduction bands have minima at Γ (one valley).", "A null Seebeck coefficient at one doping is where the Fermi level would lie over 0.5 eV beyond the gap, which wasn't calculated."]}, "run_times": {"this_property": ["r²SCAN+SOC single point with band energies, 4 runs (32 atoms, 36 k-points): from 39 s (bands at 8 k-points) to 2.0 min (bands at 73 k-points) on 16 vCPUs (Intel Xeon), summing to 4.7 min.", "Gaussian-process model of a hybrid's correction to the bands, 3 runs: 1 s each on 4 vCPUs (AMD EPYC), summing to 3 s.", "HSE06+SOC single point with band energies, 4 runs (32 atoms, 3×3×3 k-mesh, light settings): from 75 s (bands at 9 k-points) to 3.2 min (bands at 6 k-points) on 32 vCPUs, summing to 10 min.", "BoltzTraP2, band interpolation and Boltzmann transport (32 atoms, 28 bands, 106 irreducible k-points): 3 s on 4 vCPUs (AMD EPYC).", "BoltzTraP2, band interpolation and search for valleys (32 atoms, 28 bands, 106 irreducible k-points): 1 s on 4 vCPUs (AMD EPYC).", "Together these used 6.8 vCPU-hours."]}}